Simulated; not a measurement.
{"formula": "Ta2Te3", "space_group": "C2/m", "property": "core-level shift in X-ray photoemission", "of": {"line": "Ta 4f", "reference": "tantalum, in space group 229"}, "method": {"name": "r²SCAN without spin–orbit coupling, with a core electron lifted to the Fermi level on one atom in a supercell of 50 atoms, and the valence electrons relaxed (ΔSCF). Our own script subtracts the reference crystal's result", "program": "VASP 6.6.1", "known_error": "In our tests on 43 lines of metals it missed the measured shifts by 0.3 eV on average, and Pd's and Pt's in intermetallics were about 0.6 too high."}, "notes": ["The sites of Ta are numbered as the structure lists them, and a value without a site is the mean over its atoms.", "A positive shift is a higher binding energy than the reference's. The initial-state part is from the level's depth in the ground state, and the screening part is positive where the hole is screened less well than in the reference. Satellites, vibrations and surfaces are left out.", "The level's depth is from the crystal's own cell, and the screening part from two runs of the supercell with the same settings, with the hole and without. There the hole's atom is a species of its own, and the others may have softer PAW files.", "The reference was calculated at its measured structure."], "caution": "The crystal's structure or ground state is in some doubt; see the notes after the results.", "structure": {"cell": {"a": 14.673, "b": 3.518, "c": 12.294, "beta": 123.47}, "sites": [["Ta", "4i", 0.0835, 0, 0.1448], ["Ta", "4i", 0.2721, 0, 0.6117], ["Te", "4i", 0.0695, 0, 0.361], ["Te", "4i", 0.3104, 0, 0.2878], ["Te", "4i", 0.3968, 0, 0.0277]], "relaxed_in": "r²SCAN+rVV10", "starting_structure": "a measured one from the Crystallography Open Database"}, "values": {"binding_energy_from_the_fermi_level_eV": 22.65, "binding_energy_shift_eV": 1.05, "initial_state_part_eV": 1.09, "screening_part_eV": -0.04, "binding_energy_from_the_fermi_level_by_site_eV": {"Ta1": 22.71, "Ta2": 22.58}, "binding_energy_shift_by_site_eV": {"Ta1": 1.11, "Ta2": 0.98}, "initial_state_part_by_site_eV": {"Ta1": 1.18, "Ta2": 1.01}, "screening_part_by_site_eV": {"Ta1": -0.06, "Ta2": -0.02}, "counted_from": "the Fermi level", "reference_counted_from": "the Fermi level"}, "ground_state": {"method": "r²SCAN+rVV10", "program": "our DFT code", "energy_above_hull_meV_per_atom": 0, "magnetic_order": "none"}, "notes_on_the_results": {"notes": ["The remaining notes are on the crystal's structure and ground state.", "Learned potentials relaxed some other structures of this formula and put them higher, and DFT didn't calculate them, so one may still be lower."]}, "run_times": {"this_property": ["VASP, r²SCAN ground state with its core levels, 2 runs: 19 s (1 atom, 23×23×23 k-mesh) and 2.9 min (10 atoms, 400 k-points) on 16 vCPUs (AMD EPYC).", "VASP, r²SCAN ΔSCF core-level binding energy from a ground state and a core-hole run, 3 runs: from 5.0 min (27 atoms, 4×4×4 k-mesh) to 15 min (50 atoms, 3×3×3 k-mesh) on 16 vCPUs, summing to 30 min.", "Together these used 8.8 vCPU-hours.", "Its runs, timed or not, include those on its reference."]}}